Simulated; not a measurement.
{"formula": "Be2PN3", "space_group": "Cmc2_1", "property": "point defect", "of": {"defect": "N vacancy", "site": ["N", "8b", 0.16, 0.1733, 0.3794]}, "method": {"name": "DD-RSH-CAM supercell at one k-point, with the atoms held where r²SCAN left them after a search in PBEsol, and corrected for its size", "program": "VASP 6.6.1, with our DFT code for the band gap and the permittivities, and pydefect 0.10.1 for the correction", "known_error": "Seven anion vacancies' levels were 0.2 eV from measured ones on average."}, "notes": ["Only the nearest neighbours are listed, so longer bonds may be left out.", "The remaining notes are on the crystal's structure and ground state.", "The gap in r²SCAN is typically 20 to 30% too narrow, by our tests."], "structure": {"cell": {"a": 8.428, "b": 4.873, "c": 4.564}, "sites": [["Be", "8b", 0.1714, 0.1613, 0], ["P", "4a", 0, 0.3236, 0.484], ["N", "4a", 0, 0.3509, 0.8554], ["N", "8b", 0.16, 0.1733, 0.3794]], "relaxed_in": "r²SCAN", "starting_structure": "a calculated one, made by putting other elements into a structure from the Materials Project or the Crystallography Open Database and relaxing it with the learned potential PET-OMat"}, "values": {"host_band_gap_eV": 7.32, "stable_charges": [3, 2, 1, -1, -3], "further_charges_may_be_stable": true, "transition_levels": [{"charges": "+3/+2", "above_valence_band_eV": 1.13, "below_conduction_band_eV": 6.19}, {"charges": "+2/+1", "above_valence_band_eV": 1.4, "below_conduction_band_eV": 5.92}, {"charges": "+1/-1", "above_valence_band_eV": 5.26, "below_conduction_band_eV": 2.06}, {"charges": "-1/-3", "above_valence_band_eV": 5.55, "below_conduction_band_eV": 1.76}]}, "ground_state": {"method": "r²SCAN", "program": "our DFT code", "energy_above_hull_meV_per_atom": 0, "magnetic_order": "none"}, "notes_on_the_results": {"notes": ["Charges from +3 to −3 were calculated, in a supercell of 96 atoms whose images lie 9.7 Å apart. There, at one mean-value k-point, away from Γ, VASP relaxed 20 defect structures with PBEsol, and then, with r²SCAN, the best at each charge that the defect held. A relaxation stops, often at its first step in the second functional, once it is predicted to gain under 4 meV more in the first or 8 meV in the second, and that gain is counted. One that runs out of steps may have up to 50 meV left. The size correction (after Kumagai and Oba) uses a static permittivity of 8.3 to 9.4 by axis. Of two sites it is on the one that is lowest at a charge of +3, by 1.08 eV in PBEsol. Its other charges were started only there, and on another site its levels may differ.", "VASP then ran DD-RSH-CAM on seven of the defect's structures and on the perfect cell, with the atoms held. Those are the states that were stable in r²SCAN or might become so, and the hybrid hasn't tested any other charge. The valence-band top is the perfect cell's highest level, moved by r²SCAN's step from its k-point to the true top, and the gap of 7.3 eV is DD-RSH-CAM's by our DFT code. DD-RSH-CAM's share of exact exchange falls from 100% at short range to 23% at long range, which is the inverse of the crystal's electronic permittivity, and is half way between at 0.3 Å.", "As the Fermi level rises through the gap, the defect's charge seems to go from +3 to +2, then +1, then −1, then −3. (+3/+2) lies 1.13 eV above the valence-band top and 6.19 eV below the conduction-band bottom. (+2/+1) lies 1.40 eV above the valence-band top and 5.92 eV below the conduction-band bottom. (+1/−1) lies 5.26 eV above the valence-band top and 2.06 eV below the conduction-band bottom. It takes more than one electron at once (negative U), and there the charge 0 lies 0.26 eV higher. (−1/−3) lies 5.55 eV above the valence-band top and 1.76 eV below the conduction-band bottom. It takes more than one electron at once (negative U), and there the charge −2 lies 0.14 eV higher.", "Counting from the valence-band top, the study from r²SCAN's energies, in HSE06's gap of 6.3 eV, has (+3/+2) at 0.55 eV; (+2/+1) at 0.90 eV; (+1/−1) at 4.65 eV; (−1/−3) at 5.01 eV. That puts (+3/+2) 5.78 eV, (+2/+1) 5.43 eV, (+1/−1) 1.68 eV and (−1/−3) 1.32 eV below HSE06's conduction-band bottom.", "At a charge of +3, its nearest P (at first 1.61 Å away) moves about 0.45 Å outwards, and its 3 nearest Be (at first 1.73 Å away) move by 0.4 to 0.6 Å outwards. At a charge of +2, with one unpaired electron and 57% of the atoms' spin on one P and one N, its nearest P (at first 1.61 Å away) moves about 0.1 Å outwards, and its 3 nearest Be (at first 1.73 Å away) move by 0.3 to 0.6 Å outwards. At a charge of +1, its nearest P (at first 1.61 Å away) moves about 0.1 Å inwards, and its 3 nearest Be (at first 1.73 Å away) move about 0.3 Å outwards. At a charge of −1, its nearest P (at first 1.61 Å away) moves about 0.45 Å inwards, and its 3 nearest Be (at first 1.73 Å away) move about 0.15 Å outwards. At a charge of −3, one P atom nearby moves 1.1 Å towards the site, and then has 1 N at 1.88 Å and 3 Be at 2.02 to 2.13 Å.", "The study in r²SCAN has these doubts, which the hybrid hasn't tested. A separate search, for the crystal's doping limits or its neutral vacancies, which our DFT code relaxed from a learned potential's guesses, found this defect lower, with a formation energy at the valence-band top of 2.94 eV at a charge of 0, 7.00 eV at −1 and 13.13 eV at −2, though perhaps on another site. So a stable charge or a level may be missing or wrong here."]}, "run_times": {"this_property": ["Our DFT code, r²SCAN DFPT permittivity and Born charges with their ground state (12 atoms, 90 k-points, further k-points of its own for the field's response): 6 s on 16 vCPUs (AMD EPYC).", "Our DFT code, RPA@r²SCAN dielectric matrix at one q-point with its ground state (12 atoms, 6 k-points, 841 empty bands, 150 eV screening cutoff): 24 s on 4 vCPUs (Intel Xeon).", "Our DFT code, DD-RSH-CAM single point (12 atoms, 64 k-points): 21 s on 16 vCPUs (Intel Xeon).", "Our DFT code, DD-RSH-CAM's screened stand-in single point with band energies (12 atoms, 64 k-points, bands at 4 k-points): 24 s on 16 vCPUs (Intel Xeon).", "Our DFT code, r²SCAN single point (12 atoms, 90 k-points): 3 s on 4 vCPUs (AMD EPYC 9R45).", "Our DFT code, HSE06 single point with band energies (12 atoms, 64 k-points, bands at 4 k-points): 15 s on 16 vCPUs (AMD EPYC).", "Our DFT code, r²SCAN single point with band energies (12 atoms, 216 k-points, bands at 4 k-points): 4 s on 4 vCPUs (AMD EPYC 9R45).", "Our DFT code, r²SCAN DFPT Γ-point phonons, permittivity and Born charges with their ground state (12 atoms, 90 k-points, further k-points of its own for the field's response): 14 s on 16 vCPUs (AMD EPYC).", "pydefect, finite-size charge corrections, 29 runs: 2 to 3 s each on 4 vCPUs, summing to 64 s.", "Its runs, timed or not, include those on the perfect crystal, and the semilocal search for the defect's structures."]}}